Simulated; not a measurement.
{"title": "PH₃(g) → PH₂* + H*, at the two atoms of one dimer (bare Si and bare Si) on Si₀.₂₅Ge₀.₇₅(001)-2×1, strained to the lattice of Si (−3.0%)", "sort": "dissociative adsorption", "process": "epitaxy on Si₀.₂₅Ge₀.₇₅ from the vapour, or its doping, pretreatment or contamination", "equation": "PH₃(g) → PH₂* + H*", "surface": "Si₀.₂₅Ge₀.₇₅(001)-2×1, strained to the lattice of Si (−3.0%): rows of dimers, eight to a cell. It is clean. The site is the two atoms of one dimer (Si and Si), which are bare. In the equation, * marks a group on the surface.", "molecules": ["phosphine"], "series": [{"series": "dissociative adsorption, as the crystal changes (reaction: PH₃(g) → PH₂* + H*; face: (001)-2×1; cover of the other sites: none; strain: that of growth on Si; at the two atoms of one dimer (bare Si and bare Si))", "what_changes": "the crystal", "here": "Si₀.₂₅Ge₀.₇₅"}, {"series": "dissociative adsorption, as the strain changes (reaction: PH₃(g) → PH₂* + H*; crystal: Si₀.₂₅Ge₀.₇₅; face: (001)-2×1; cover of the other sites: none; at the two atoms of one dimer (bare Si and bare Si))", "what_changes": "the strain", "here": "that of growth on Si"}, {"series": "dissociative adsorption, as the reaction changes (crystal: Si₀.₂₅Ge₀.₇₅; face: (001)-2×1; cover of the other sites: none; strain: that of growth on Si; at the two atoms of one dimer (bare Si and bare Si))", "what_changes": "the reaction", "here": "PH₃(g) → PH₂* + H*"}], "method": {"slab": "The slab has 7 atomic layers, and was built, before its strain, at the weighted mean of the r²SCAN+rVV10 lattice constants of Si and Ge. Its atoms are in one fixed random arrangement, apart from the site's, and other arrangements would give other values. Its lowest two layers are held, as is the underside's ending of H. The top's reconstruction and cover were chosen, and weren't tested against others. For this record DFT relaxed all but the 64 held atoms of the slab's 144 (Ge₈₃Si₂₉H₃₂), in a periodic cell of 15.37 by 15.37 Å at 90° (2.36 nm²) that is 25 Å high.", "dft": "Plane-wave PAW DFT in our DFT code, with a cutoff of 510 eV (around which the plane waves fade out), the single k-point (0.25, 0.25), Gaussian smearing of 0.02 eV and a dipole correction. Each gas is one molecule in a box, at the same cutoff. Structures were converged on r²SCAN+rVV10's own forces, to 0.03 eV/Å unless a doubt says otherwise, by our optimiser, in which a learned potential only chooses the next point. Each energy is then a single point with a search for lower electronic states, magnetic ones included. The values in HSE06-D3(BJ), rev-vdW-DF2 and RPBE are such single points on r²SCAN+rVV10's structures, and not those methods' own minima or saddles. RPBE has no dispersion term, so can put a state that dispersion binds, as it does a large adsorbed molecule, far too high.", "search": "Paths were searched with the potential PET-MAD (PET-MAD-S 1.6, learned from r²SCAN without spin), with D3(BJ) added. From 2 choices of reacting atoms it relaxed 209 poses with the bonds half made, tried to climb from 20 of them to saddles, and drove the bonds from 20 other starts, and found 36 paths, repeats included. Some of those tries were on this slab with its other bare atoms of group IV capped by H, since the potential can let them catch the fragments. A saddle from there was only a first guess on the bare slab. 3 of the lowest paths were then tried in DFT. The record gives one that runs downhill from the gas if there is one, and otherwise the lowest, preferring those without side reactions. Each saddle has a negative curvature in DFT, and was followed down on both sides. A lower path, or another reaction altogether, may exist. Any barrier between the gas and the path's start wasn't searched for in DFT.", "zero_point_terms": "They are harmonic, from the vibrations of 10 atoms at and around the reacting bonds, with all the others held. Each is for r²SCAN+rVV10's own states, and needn't suit a method whose value is between others.", "warnings": "The optimiser's points go through the program's interface for dynamics, which can warn of a trajectory's energy whenever the search jumps to an unrelated structure. A real change of electronic state at a given structure shows against its single point, and is then listed as a doubt."}, "known_errors": ["This sort of step missed our check against measurements. Against 3 measured activation energies of hydrides' and HCl's sticking on Si(001) and Ge(001), with zero-point terms added and the lowest of our mechanisms for each, r²SCAN+rVV10 was off by 0.33 eV on average (98% of their mean size), and too low in each. On the same structures the error was 0.26 eV (77%) in HSE06-D3(BJ), 0.21 eV (62%) in rev-vdW-DF2, 0.19 eV (57%) in RPBE. An apparent activation energy of sticking is only a rough measure of the saddle's energy from the gas.", "In 94 random steps of this kind, a second search with two to four times the tries found a path more than 0.1 eV lower, or one with no barrier, in 6, where barriers averaged 1.0 eV. Six slower ones hadn't ended, and neither search can find a mechanism that wasn't among its routes.", "On our structures, mostly of non-metals, VASP's single points repeated 133 of r²SCAN+rVV10's barriers to 0.008 eV on average (1% of their mean size), and 159 reaction energies to 0.012 eV (1%). A finer k-mesh moved such values by under 0.01 eV on average (under 1%), and by 0.17 eV at most.", "Energies are electronic ones, extrapolated to no smearing, with no zero-point, thermal or entropy terms and no spin–orbit coupling. They hold for this slab and coverage, and the slab's size wasn't varied for this case."], "reacting_bonds": {"site_and_mechanism": "PH₂ goes to a surface Si atom and H to the other", "bonds_to_form": ["P145–Si11", "H146–Si12"], "bonds_to_break": ["P145–H146"]}, "outcome": "One saddle was found on the path.", "values": [{"quantity": "barrier", "definition": "The energy of the saddle less that of the path's start.", "eV": {"r²SCAN+rVV10": 0.72, "HSE06-D3(BJ)": 0.81, "rev-vdW-DF2": 0.71, "RPBE": 0.68}, "agreement": "The slab's 3 methods with dispersion span 0.10 eV, or 14% of r²SCAN+rVV10's value.", "zero_point_term_to_add_eV": {"r²SCAN+rVV10": -0.1}}, {"quantity": "saddle's energy from the gas", "definition": "The energy of the saddle less that of the reactants apart. It's negative where the saddle lies below the gas's level.", "eV": {"r²SCAN+rVV10": -0.5, "HSE06-D3(BJ)": -0.53, "rev-vdW-DF2": -0.3, "RPBE": 0.1}, "agreement": "The slab's 3 methods with dispersion agree on the sign, and span 0.23 eV, or 46% of r²SCAN+rVV10's value. RPBE, without dispersion, has the opposite sign to r²SCAN+rVV10.", "zero_point_term_to_add_eV": {"r²SCAN+rVV10": -0.01}}, {"quantity": "reverse barrier", "definition": "The energy of the saddle less that of the path's end.", "eV": {"r²SCAN+rVV10": 1.81, "HSE06-D3(BJ)": 1.81, "rev-vdW-DF2": 1.69, "RPBE": 1.7}, "agreement": "The slab's 3 methods with dispersion span 0.12 eV, or 7% of r²SCAN+rVV10's value.", "zero_point_term_to_add_eV": {"r²SCAN+rVV10": -0.06}}, {"quantity": "adsorption energy", "definition": "The energy of the path's start less that of the reactants apart. It's negative where the gas binds. In that state Si11–P145 formed already, though none of the step's bonds has parted. Only places near the reacting sites were searched.", "eV": {"r²SCAN+rVV10": -1.22, "HSE06-D3(BJ)": -1.34, "rev-vdW-DF2": -1.01, "RPBE": -0.58}, "agreement": "The slab's 3 methods with dispersion agree on the sign, and span 0.33 eV, or 27% of r²SCAN+rVV10's value. RPBE, without dispersion, has the same sign as r²SCAN+rVV10.", "zero_point_term_to_add_eV": {"r²SCAN+rVV10": 0.1}}, {"quantity": "reaction energy", "definition": "The energy of the path's end less that of the reactants apart. It's negative where the step releases energy. The product is the minimum in which this path ends, and may not be the lowest.", "eV": {"r²SCAN+rVV10": -2.3, "HSE06-D3(BJ)": -2.34, "rev-vdW-DF2": -1.99, "RPBE": -1.6}, "agreement": "The slab's 3 methods with dispersion agree on the sign, and span 0.35 eV, or 15% of r²SCAN+rVV10's value. RPBE, without dispersion, has the same sign as r²SCAN+rVV10.", "zero_point_term_to_add_eV": {"r²SCAN+rVV10": 0.06}}], "rate_constants": {"about": "log₁₀ of rates in s⁻¹ over one saddle at one site, by harmonic transition-state theory. Each takes its method's energies, and r²SCAN+rVV10's quantum vibrations of the atoms that the zero-point terms cover, with those under 50 cm⁻¹ raised to that. The spread is that of the methods with dispersion. It isn't the whole error, since tunnelling, other paths, anharmonic motion and the other atoms' entropy are left out. None is given where a barrier is too low for the theory, or from a molecule that the method binds by under 3kT. They haven't been checked against measurements, and aren't rates of growth or etching.", "tables": [{"of": "From the gas over the saddle. It's for a free site and an ideal gas at 1 Torr, and holds while adsorbed molecules mostly desorb again. None is given where they would mostly fill the site.", "rates": [{"celsius": 300, "log10_per_second": {"r²SCAN+rVV10": null, "HSE06-D3(BJ)": null, "rev-vdW-DF2": 4.5, "RPBE": 1.0}}, {"celsius": 400, "log10_per_second": {"r²SCAN+rVV10": null, "HSE06-D3(BJ)": null, "rev-vdW-DF2": 4.2, "RPBE": 1.2}}, {"celsius": 500, "log10_per_second": {"r²SCAN+rVV10": null, "HSE06-D3(BJ)": null, "rev-vdW-DF2": 4.0, "RPBE": 1.3}}]}, {"of": "From the path's start over the saddle. The molecule can desorb instead, so this doesn't rank gases by how readily they react.", "rates": [{"celsius": 300, "log10_per_second": {"r²SCAN+rVV10": 6.9, "HSE06-D3(BJ)": 6.1, "rev-vdW-DF2": 7.0, "RPBE": 7.3}, "spread_in_decades": 0.9}, {"celsius": 400, "log10_per_second": {"r²SCAN+rVV10": 7.7, "HSE06-D3(BJ)": 7.0, "rev-vdW-DF2": 7.8, "RPBE": 8.0}, "spread_in_decades": 0.8}, {"celsius": 500, "log10_per_second": {"r²SCAN+rVV10": 8.3, "HSE06-D3(BJ)": 7.7, "rev-vdW-DF2": 8.4, "RPBE": 8.6}, "spread_in_decades": 0.7}]}, {"of": "Backwards from the path's end over the saddle.", "rates": [{"celsius": 300, "log10_per_second": {"r²SCAN+rVV10": -2.7, "HSE06-D3(BJ)": -2.7, "rev-vdW-DF2": -1.6, "RPBE": -1.7}, "spread_in_decades": 1.1}, {"celsius": 400, "log10_per_second": {"r²SCAN+rVV10": -0.3, "HSE06-D3(BJ)": -0.3, "rev-vdW-DF2": 0.5, "RPBE": 0.4}, "spread_in_decades": 0.8}, {"celsius": 500, "log10_per_second": {"r²SCAN+rVV10": 1.4, "HSE06-D3(BJ)": 1.4, "rev-vdW-DF2": 2.1, "RPBE": 2.0}, "spread_in_decades": 0.7}]}]}, "notes": ["HSE06-D3(BJ)'s values are less sure, since the program warned of the surface before the step, the path's start, the saddle and the path's end (dispersion reference change)."], "states": {"about": "All of these are r²SCAN+rVV10's, unless a key names another method. An atom's number is its place in the cell, and a bonded neighbour is any atom within about 1.3 times the sum of the covalent radii, which at a saddle can be a mere contact. Energies count from the surface before the step, with any arriving gas far away. An imaginary wavenumber is from DFT's curvature along a direction that the optimiser's model gave, so its size is a lower limit. Stiff vibrations are the harmonic ones above 1300 cm⁻¹, of the atoms around the reacting bonds alone. Bader's charges are left out where their basins were doubtful, and on a slab with covalent bonds between like atoms, where their signs can mislead. Löwdin's are on another scale, and are too positive by the electrons that their orbitals miss, as their mean shows. A slab's gap and edges are those of the whole thin slab at its k-points, surface states and underside included, so they aren't the material's own. Those points omit Γ, so they can overstate even the slab's gap, and serve only to compare states. Where a molecule has no bound empty level, its LUMO is a state of its box. The dipole is the whole cell's, and is positive where its positive end is on top.", "in_order": [{"state": "the surface before the step", "is": "a minimum", "bonded_neighbours_Å": {"Si11": "Si12 2.34, Ge23 2.35, Ge27 2.37", "Si12": "Si11 2.34, Ge24 2.41, Ge28 2.41"}, "loewdin_charges_e": {"Si11": 0.27, "Si12": -0.07, "mean of all atoms": 0.03}, "gap_eV": {"r²SCAN+rVV10": 0.79, "HSE06-D3(BJ)": 1.17}, "band_edges_from_the_vacuum_eV": {"r²SCAN+rVV10": {"highest_filled": -5.14, "lowest_empty": -4.35}, "HSE06-D3(BJ)": {"highest_filled": -5.27, "lowest_empty": -4.1}}, "dipole_e_Å": -0.18}, {"state": "the arriving gas", "is": "a molecule of PH₃", "lengths_Å": {"P145–H146": 1.42}, "stiff_vibrations_per_cm": [2395, 2403, 2405], "bonded_neighbours_Å": {"P145": "H146 1.42, H147 1.42, H148 1.42", "H146": "P145 1.42"}, "loewdin_charges_e": {"P145": 0.06, "H146": 0.04, "mean of all atoms": 0.05}, "homo_lumo_gap_eV": {"r²SCAN+rVV10": 6.77, "HSE06-D3(BJ)": 6.92}}, {"state": "the path's start", "is": "a minimum", "energy_eV": -1.22, "lengths_Å": {"P145–Si11": 2.29, "H146–Si12": 4.07, "P145–H146": 1.41}, "stiff_vibrations_per_cm": [2387, 2450, 2463], "bonded_neighbours_Å": {"Si11": "P145 2.29, Ge23 2.39, Ge27 2.40, Si12 2.43", "Si12": "Ge24 2.42, Ge28 2.43, Si11 2.43", "P145": "H147 1.41, H146 1.41, H148 1.41, Si11 2.29", "H146": "P145 1.41"}, "loewdin_charges_e": {"Si11": 0.14, "Si12": -0.14, "P145": 0.47, "H146": 0.08, "mean of all atoms": 0.03}, "gap_eV": {"r²SCAN+rVV10": 0.8, "HSE06-D3(BJ)": 1.18}, "dipole_e_Å": 0.3}, {"state": "the saddle", "is": "a saddle", "energy_eV": -0.5, "lengths_Å": {"P145–Si11": 2.28, "H146–Si12": 2.03, "P145–H146": 1.59}, "angles_deg": {"H146–P145–Si11": 87, "P145–H146–Si12": 115}, "imaginary_wavenumber_per_cm": 913, "stiff_vibrations_per_cm": [1453, 2305, 2436], "bonded_neighbours_Å": {"Si11": "P145 2.28, Ge23 2.37, Ge27 2.38, Si12 2.41", "Si12": "Ge24 2.40, Ge28 2.40, Si11 2.41", "P145": "H147 1.41, H148 1.43, H146 1.59, Si11 2.28", "H146": "P145 1.59"}, "loewdin_charges_e": {"Si11": 0.13, "Si12": -0.08, "P145": 0.28, "H146": 0.06, "mean of all atoms": 0.03}, "gap_eV": {"r²SCAN+rVV10": 0.8, "HSE06-D3(BJ)": 1.19}, "dipole_e_Å": 0.19}, {"state": "the path's end", "is": "a minimum", "energy_eV": -2.3, "lengths_Å": {"P145–Si11": 2.27, "H146–Si12": 1.49, "P145–H146": 3.8}, "stiff_vibrations_per_cm": [2168, 2346, 2357], "bonded_neighbours_Å": {"Si11": "P145 2.27, Ge23 2.39, Ge27 2.39, Si12 2.39", "Si12": "H146 1.49, Ge28 2.37, Ge24 2.37, Si11 2.39", "P145": "H147 1.42, H148 1.42, Si11 2.27", "H146": "Si12 1.49"}, "loewdin_charges_e": {"Si11": 0.18, "Si12": 0.22, "P145": -0.01, "H146": -0.04, "mean of all atoms": 0.03}, "gap_eV": {"r²SCAN+rVV10": 0.81, "HSE06-D3(BJ)": 1.19}, "dipole_e_Å": -0.15}]}, "structures": {"about": "Positions in Å of the reacting groups and the atoms that hold them, with the vacuum along +z. The slab is periodic in its plane, so two bonded atoms may be printed a cell apart. The minima and saddles are r²SCAN+rVV10's.", "the path's start": "Si11 8.59 7.73 15.23; Si12 10.94 7.75 15.85; Ge23 7.81 5.68 14.27; Ge24 11.48 5.96 14.31; Ge27 7.83 9.74 14.16; Ge28 11.42 9.47 14.22; P145 7.48 7.83 17.23; H146 7.70 6.76 18.12; H147 7.75 8.95 18.04; H148 6.07 7.85 17.14", "the saddle": "Si11 8.45 7.72 15.26; Si12 10.83 7.74 15.66; Ge23 7.79 5.66 14.29; Ge24 11.49 5.89 14.28; Ge27 7.81 9.75 14.20; Ge28 11.45 9.53 14.20; P145 8.42 7.69 17.54; H146 9.98 7.40 17.47; H147 8.48 9.03 17.95; H148 7.30 7.23 18.29", "the path's end": "Si11 8.37 7.74 15.46; Si12 10.76 7.72 15.47; Ge23 7.81 5.72 14.30; Ge24 11.49 5.83 14.24; Ge27 7.83 9.70 14.20; Ge28 11.43 9.57 14.15; P145 7.64 7.64 17.61; H146 11.36 7.77 16.84; H147 7.81 9.03 17.84; H148 6.27 7.77 17.25"}, "run_times": ["relaxations with the learned potential PET-MAD and D3(BJ) (144 atoms): 44 s on 8 vCPUs (AMD EPYC).", "r²SCAN+rVV10 relaxation in our DFT code, with the learned potential PET-MAD choosing the steps, 6 runs (144 to 148 atoms): 71 to 261 s each on 16 vCPUs (AMD EPYC).", "r²SCAN+rVV10 single point in our DFT code, with a search for lower electronic states, 9 runs (144 to 148 atoms): 177 to 488 s each on 16 vCPUs (AMD EPYC, Intel Xeon).", "search for the step's paths with the learned potential PET-MAD and D3(BJ), 2 runs (148 to 162 atoms): 4,409 to 5,345 s each on 16 vCPUs (AMD EPYC).", "r²SCAN+rVV10 relaxation of a molecule in our DFT code, with the learned potential PET-MAD choosing the steps, 2 runs (4 atoms): 12 to 22 s each on 8 vCPUs (AMD EPYC).", "r²SCAN+rVV10 single point of a molecule in our DFT code, with a search for lower electronic states (4 atoms): 16 s on 8 vCPUs (AMD EPYC).", "r²SCAN+rVV10 search for saddles and their ends in our DFT code, with the learned potential PET-MAD choosing the steps (148 atoms): 1,554 s on 16 vCPUs (AMD EPYC).", "rev-vdW-DF2 single point of a molecule in our DFT code, with a search for lower electronic states (4 atoms): 9 s on 8 vCPUs (AMD EPYC).", "RPBE single point of a molecule in our DFT code, with a search for lower electronic states (4 atoms): 6 s on 8 vCPUs (AMD EPYC).", "HSE06-D3(BJ) single point of a molecule in our DFT code, with a search for lower electronic states (4 atoms): 10 s on 8 vCPUs (AMD EPYC).", "rev-vdW-DF2 single point in our DFT code, with a search for lower electronic states (144 atoms): 161 s on 16 vCPUs (AMD EPYC).", "RPBE single point in our DFT code, with a search for lower electronic states (144 atoms): 210 s on 16 vCPUs (AMD EPYC).", "HSE06-D3(BJ) single point in our DFT code, with a search for lower electronic states (144 atoms): 29 s on one H200.", "rev-vdW-DF2 single points on 3 structures in our DFT code, with a search for lower electronic states (148 atoms): 467 s on 16 vCPUs (AMD EPYC).", "RPBE single points on 3 structures in our DFT code, with a search for lower electronic states (148 atoms): 381 s on 16 vCPUs (AMD EPYC).", "HSE06-D3(BJ) single points on 3 structures in our DFT code, with a search for lower electronic states (148 atoms): 87 s on one H200.", "r²SCAN+rVV10 force constants by finite differences in our DFT code, 4 runs (144 to 148 atoms): 1,038 to 1,821 s each on 16 vCPUs (AMD EPYC, Intel Xeon).", "r²SCAN+rVV10 force constants by finite differences in our DFT code (4 atoms): 36 s on 8 vCPUs (AMD EPYC)."]}